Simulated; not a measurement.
{"formula": "Ca3In2P4", "space_group": "Pnnm", "property": "spin–orbit splittings at the band edges", "method": {"name": "r²SCAN with spin–orbit coupling", "program": "dft", "known_error": "In our tests on 11 semiconductors with no atom heavier than tellurium, r²SCAN's split-off energies were typically 5% under the measured ones (in Carrier and Wei, arXiv:cond-mat/0403409), while its gaps are usually too narrow, and its spin splittings have had only one test against measurement (Sakano et al., arXiv:1205.3005)."}, "notes": ["The bands, and so the gap, were made self-consistent with spin–orbit coupling, with no atom moved.", "The crystal has an inversion, which with time reversal keeps every level twofold, so no band's spins are split.", "The remaining notes are on the crystal's structure and ground state.", "The gap in r²SCAN is typically 20 to 30% too narrow, by our tests."], "caution": "The crystal's structure or ground state is in some doubt; see the notes after the results.", "structure": {"cell": {"a": 6.523, "b": 15.802, "c": 4.188}, "sites": [["Ca", "2a", 0, 0, 0], ["Ca", "4g", 0.2711, 0.1953, 0], ["In", "4g", 0.1374, 0.4116, 0], ["P", "4g", 0.2363, 0.8283, 0], ["P", "4g", 0.2528, 0.569, 0]], "relaxed_in": "r²SCAN", "starting_structure": "a calculated one from the Alexandria database"}, "values": {"r²SCAN_gap_without_the_coupling_eV": 1.15, "r²SCAN_gap_with_the_coupling_eV": 1.15, "valence_top_at": "Γ", "conduction_bottom_at": "Γ", "valence_spin_splitting_meV": 0, "valence_spin_splitting_coefficient_α_eV_Å": 0, "conduction_spin_splitting_meV": 0, "conduction_spin_splitting_coefficient_α_eV_Å": 0}, "ground_state": {"method": "r²SCAN", "program": "dft", "energy_above_hull_meV_per_atom": 0, "magnetic_order": "none"}, "notes_on_the_results": {"notes": ["Without the coupling, the valence edge at Γ has three levels within 187 meV. With it, the second pair of levels there lies 149 meV lower than the first, and the third 200 meV lower. The closest fit to one threefold level has a split-off energy of 50 meV. That doesn't count as a value, since unrelated levels can fit an energy so far under their spread by chance.", "Without the coupling, the conduction edge isn't a threefold level that lies clear of the other bands, so it gets no split-off energy.", "The remaining notes are on the crystal's structure and ground state.", "Learned potentials relaxed some other structures of this formula and put them higher, and DFT didn't calculate them, so one may still be lower."]}, "run_times": {"this_property": ["r²SCAN+SOC single point with band energies (18 atoms, 24 k-points, with a search for the band edges over many further k-points): 17 s on 16 vCPUs (AMD EPYC)."]}}